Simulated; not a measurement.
{"formula": "La5Pd2Au5", "space_group": "C2/m", "property": "relaxed structure and formation energy", "method": {"name": "r²SCAN", "program": "our DFT code", "known_error": "On alloys and other crystals with few anions or none in our tests, it missed measured formation enthalpies by 0.05 eV per atom and volumes by 1.5% on average. Its competing phases and elements may have used any of our builds. Put on one zero, their energies agreed within 0.13 meV per atom in nine of ten, but about one magnetic run in fifty ended in another state."}, "notes": ["A learned potential took the relaxation's first steps, and DFT finished it. No distortion of lower symmetry was looked for, except any that an order of spins or orbitals brings, so the crystal may be unstable against one.", "The values with spin–orbit coupling rest on a further run, with no atom moved. All the others leave it out. In our tests on six compounds, our DFT code and VASP differed by 0.01 eV per atom on average in the coupling's effect on the formation energy.", "The hull is built from a list of measured and predicted phases of these elements, in the same method. Most of those were relaxed by a learned potential and then loosely by DFT, which in a few left the potential's cell as it was.", "In our tests the cohesive energies of 22 transition metals missed by 0.4 eV per atom on average, and a compound carries its elements' errors in proportion.", "The states at the Fermi level are averaged over about 0.1 eV.", "A label such as La1 counts that element's sites, in the structure's order.", "The formation energy is relative to double hcp La, fcc Pd (ferromagnetic in r²SCAN, unlike the real metal; the moments lower that metal by about 10 meV per Pd atom) and fcc Au.", "Our list of phases has no other structure of this formula, so none was compared."], "values": {"formation_energy_eV_per_atom": -0.88, "energy_above_hull_meV_per_atom": 21, "cohesive_energy_eV_per_atom": 4.63, "band_gap_eV": 0.0, "states_at_fermi_level_per_eV_per_atom": 0.59, "unenhanced_sommerfeld_coefficient_mJ_per_K2_per_mol_of_atoms": 1.39, "density_g_per_cm3": 10.2, "volume_Å3_per_atom": 25.66, "magnetic_order": "none", "formation_energy_with_spin_orbit_eV_per_atom": -0.894, "band_gap_with_spin_orbit_eV": 0.0, "states_at_fermi_level_with_spin_orbit_per_eV_per_atom": 0.58, "dimensions_of_bonding": 3, "is_polar": false, "nearest_neighbours_Å": {"Pd–Au": 2.75, "La–Pd": 3.0, "Au–Au": 3.02, "La–Au": 3.07}, "neighbours": {"La1": "4 Pd at 3.03 Å, 6 Au (2 at 3.43 and 4 at 3.44 Å) and 2 La at 3.88 Å", "La2": "3 Pd (2 at 3.00 and 1 at 3.53 Å), 7 Au at 3.09 to 3.43 Å and 3 La (1 at 3.77, 1 at 3.88 and 1 at 3.95 Å)", "La3": "7 Au (3 at 3.07, 2 at 3.18 and 2 at 3.52 Å), 1 Pd at 3.56 Å and 6 La at 3.77 to 4.14 Å", "Pd": "3 Au (2 at 2.75 and 1 at 2.79 Å) and 6 La (4 at 3.00 to 3.03 and 2 at 3.53 to 3.56 Å)", "Au1": "4 Au (2 at 3.02 and 2 at 3.55 Å) and 8 La (4 at 3.33 and 4 at 3.52 Å) [distorted cuboctahedron]", "Au2": "2 Pd at 2.75 Å (98° apart), 1 Au at 3.02 Å and 6 La (2 at 3.07, 2 at 3.09 and 2 at 3.43 Å)", "Au3": "1 Pd at 2.79 Å, 7 La at 3.07 to 3.44 Å and 1 Au at 3.55 Å"}, "lowest_mixture_of_other_formulas": [{"formula": "La2PdAu2", "space_group": "C2/m", "share_of_atoms": 0.833, "formation_energy_eV_per_atom": -0.901, "structure_is_from": "OQMD"}, {"formula": "LaAu", "space_group": "Cmcm", "share_of_atoms": 0.167, "formation_energy_eV_per_atom": -0.9, "structure_is_from": "the Materials Project"}], "energy_above_that_mixture_meV_per_atom": 21}, "structure": {"cell": {"a": 16.981, "b": 4.143, "c": 11.931, "beta": 132.79}, "sites": [["La", "2a", 0, 0, 0], ["La", "4i", 0.0997, 0, 0.4044], ["La", "4i", 0.1959, 0, 0.8128], ["Pd", "4i", 0.372, 0, 0.7481], ["Au", "2d", 0, 0.5, 0.5], ["Au", "4i", 0.2646, 0, 0.3339], ["Au", "4i", 0.4197, 0, 0.1371]], "relaxed_in": "r²SCAN", "before_relaxation": {"source": "a calculated one from the Alexandria database", "space_group": "C2/m", "cell": {"a": 16.957, "b": 4.196, "c": 11.878, "beta": 132.47}, "sites": [["La", "2a", 0, 0, 0], ["La", "4i", 0.1011, 0, 0.4049], ["La", "4i", 0.1961, 0, 0.8135], ["Pd", "4i", 0.3714, 0, 0.7489], ["Au", "2d", 0, 0.5, 0.5], ["Au", "4i", 0.2656, 0, 0.3342], ["Au", "4i", 0.4196, 0, 0.1378]]}}, "notes_on_the_results": {"notes": ["The relaxed crystal is itself among the listed phases, one from Alexandria.", "No lower state came from starting with parallel or opposed spins."]}, "run_times": {"relaxation_and_ground_state": ["The learned potential PET-MAD, first guess at the structure, which DFT may not use (12 atoms): 10 s on 4 vCPUs (AMD EPYC).", "Our DFT code, r²SCAN single point, 3 runs (12 atoms): from 23 s to 25 s (both of those: 120 k-points, light settings) on 4 vCPUs (AMD EPYC), summing to 73 s.", "Our DFT code, r²SCAN single point, 9 runs: from 11 s (12 atoms, 120 k-points, spin-polarised, light settings) to 41 s (24 atoms, 60 k-points, spin-polarised, light settings) on 16 vCPUs (AMD EPYC), summing to 2.6 min.", "Our DFT code, r²SCAN relaxation (12 atoms, 135 k-points, 6 steps): 22 s on 16 vCPUs (AMD EPYC).", "Our DFT code, r²SCAN single point with band energies (12 atoms, 160 k-points, bands at 225 k-points): 27 s on 16 vCPUs (AMD EPYC).", "Our DFT code, r²SCAN single point with density of states (12 atoms, 81 k-points, 648-point k-mesh for the density of states): 19 s on 16 vCPUs (AMD EPYC).", "Our DFT code, r²SCAN+SOC single point with density of states (12 atoms, 81 k-points, 648-point k-mesh for the density of states): 79 s on 16 vCPUs (AMD EPYC).", "Together these used 87 vCPU-minutes."]}}